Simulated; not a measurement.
{"subject": "4H-SiC with P on 2.78% of the Si sites (1.3×10²¹ cm⁻³)", "series": ["Dopants on 2.78% of the Si sites of 4H-SiC (1.3×10²¹ cm⁻³)", "P on Si in 4H-SiC"], "host": {"name": "4H-SiC", "space_group": "P6_3mc", "conventional_vectors_ang": {"a": [1.539, -2.665, 0.0], "b": [-3.078, 0.0, 0.0], "c": [0.0, 0.0, -10.077]}, "about": "Its lattice was relaxed beforehand in our DFT code, with r²SCAN.", "conduction_edge_at": "M", "valence_edge_at": "Γ"}, "cell": {"about": "One neutral dopant in a periodic cell with the undoped lattice, so the dopants form an ordered array, all of them substitutional, with no pairs, clusters or compensating defects. It doesn't show whether so much can be dissolved, or how much of it would be active in a real sample. In particular, one neutral dopant can't form a negative DX centre by taking another's electron.", "formula": "Si35C36P", "nearest_dopants_apart_ang": 9.2, "vectors_ang": [[9.233, 0.0, 0.0], [-4.617, 7.996, 0.0], [0.0, 0.0, 10.077]]}, "structure": {"method": "r²SCAN in VASP 6.6.1 (our patched build), on a k-mesh of 3×3×3, through Γ, with our own optimiser. PBEsol first relaxed 12 starts with no symmetry in a cell of 72 atoms: the dopant on each of the 2 distinct sites, and on the best one or two, with its neighbours moved out or in, with a bond broken in either of two ways, and shaken. r²SCAN then relaxed the lowest few there, each with the symmetry that it nearly had, and the best once more with no symmetry and a bond stretched. A form with less symmetry is taken only if it's lower by about 0.03 eV. In r²SCAN, a dopant whose valence differs from the replaced atom's began with a moment, and unless one is given lost it, or was lower without it. A hybrid's own relaxation, which wasn't run, might trap a carrier that this leaves free.", "site": "Si 2a, beside 4 C (quasi-cubic)", "point_group": "3m", "keeps_the_site's_symmetry": true, "dopant's_move_ang": 0.0, "bonds_ang": ["C 1.823", "C 1.826", "C 1.826", "C 1.826"], "the_replaced_atom's_bonds_ang": ["C 1.883", "C 1.883", "C 1.883", "C 1.889"], "atoms_near_the_dopant_ang": ["P 0.000 0.000 0.000", "C 0.000 0.000 1.823", "C 0.000 -1.722 -0.608", "C -1.491 0.861 -0.608", "C 1.491 0.861 -0.608", "Si -1.553 -0.897 2.506", "Si 1.553 -0.897 2.506", "Si 0.000 1.793 2.506", "Si -1.531 2.679 0.008", "Si 1.555 -2.665 0.008", "Si 3.085 -0.014 0.008", "Si 1.531 2.679 0.008", "Si -3.086 -0.014 0.008", "Si -1.555 -2.665 0.008", "Si 0.000 -1.769 -2.537", "Si -1.532 0.885 -2.537", "Si 1.532 0.885 -2.537", "C 0.000 0.000 -3.162", "C 3.079 -1.778 -0.628", "C 0.000 3.556 -0.628", "C -3.079 -1.778 -0.628", "C -1.541 2.667 1.886", "C 1.539 -2.668 1.886", "C 3.080 0.001 1.886", "C 1.541 2.667 1.886", "C -3.080 0.001 1.886", "C -1.539 -2.668 1.886"], "other_forms": [{"energy_over_it_eV": 0.05, "site": "Si 2b, beside 4 C (hexagonal)", "point_group": "3m", "keeps_the_site's_symmetry": true, "dopant's_move_ang": 0.01, "bonds_ang": ["C 1.828", "C 1.828", "C 1.828", "C 1.836"]}], "notes": ["Another site or form lies close, and the other methods might prefer it."]}, "lattice_strain": {"method": "r²SCAN in VASP 6.6.1 (our patched build): the doped cell's stress, less the undoped cell's and corrected for the plane waves' cutoff and the forces left on its atoms, over the host's stiffness. This is the strain that would free the cell, to first order, averaged over the dopant's orientations. It includes the free carriers' own effect. The bands below are at the undoped lattice, and the gap's further change is the undoped host's under this strain, in r²SCAN.", "known_error": "Against measured lattices, for 17 dopants in Si, Ge, diamond, GaAs, GaSb and two oxides, the median error in the strain over the dopants' density was 0.25 Å³, or 9%, with every sign right, which passed our check. In those oxides, Nb's in SrTiO₃ was 1% too large, and Sn's in In₂O₃ 37% too small. It has no layered host.", "mean_linear_strain_percent": -0.083, "by_axis_percent": {"across c": -0.078, "along c": -0.093}, "linear_strain_over_the_dopants'_density_ang3": -0.62, "gap's_further_change_eV": 0.002}, "bands": {"method": "Each method is a self-consistent run in VASP 6.6.1 (our patched build) on the structure above, with a Gaussian smearing of 0.08 eV and no spin–orbit coupling. Our own script unfolds its orbitals by projecting them on the host's Bloch states. A doped cell's band edge is where most of the weight of the host's edge state has gone, so the dopant's own states may lie in the gap beyond it. Where the dopant splits degenerate states, an edge or valley is the mean of those that fold onto one k-point of the cell. Changes are from the same cell with no dopant, and an edge's own shift is against the mean potential at the cores of the host's atoms beyond the dopant's neighbours. A share on an atom is that of the weight within all the atoms' spheres. Carriers count as free where over half of their orbital (or 35%, if that gives a whole number of them) lies on the host's few states nearest the edge, or nearly all on its nearest dozen, and the edge itself holds some. Two filled orbitals that share one such state evenly count as one. The plane waves reach 430 eV, with the PAW files C_GW, P_GW and Si_GW. The undoped host's Fermi surface for that many carriers comes from fine k-meshes of its primitive cell, in the same method, at 0 K, and gives the rigid bands' values. The unfolded band's shift and slope at 4 pairs of k-points then give the values with the dopant, and those with the same carriers in a uniform background in its place. Those points lie away from the array's Bragg planes, on HSE06's surface for the nearest of 0.5, 1, 2 or 3 carriers in the cell. An ordered array also slows an orbital just by mixing in the host's states that it folds nearby, as a random alloy wouldn't. So the slope is divided by that which the same mixture of up to 14 of the nearest would have in the rigid bands. The Fermi level and the edges keep the array's repulsion between those states, except among nearly level ones, whose mean is taken. The optical mass is ne²/ε₀ωp², with ωp unscreened, so a measured plasma edge lies lower by about √ε∞. It has no enhancement by phonons. None of these functionals has the carriers' dynamical screening, which narrows a real doped crystal's gap, and only the hybrid has part of their exchange. The array folds host states near the conduction edge onto each other, and the dopant's self-consistent potential mixes them. The scattering potential is the root-mean-square matrix element between those that first become nearly level, about 0.40 eV from the edge and 0.79 Å⁻¹ apart, times the cell's volume. Where a second band is nearly level at the same wavevector, the mean includes the element with it too, which may be zero by symmetry. In the Born approximation the rate of scattering between them goes as its square. It isn't a mobility, and says nothing of scattering between other states. It's left out where the dopant mixes them strongly with further levels.", "known_error": "The masses missed our check against measured plasma energies: for 10 pairs of host and dopant, HSE06's median error was 32%, and the meta-GGAs' 19 to 34%. In HSE06, Mo in In₂O₃ got no mass, and counts as a miss. P in Ge was within 1%, Sn in In₂O₃ about 10% too light, C in GaAs 45% too heavy, and Nb in SrTiO₃ 65% too light. Two labs' masses for Al in ZnO themselves differ by a factor of 1.8. The rise of the absorption edge, or of the Fermi level over the valence edge, missed our check: for 10 donors in oxides and GaN, HSE06's was always above the measured one, by a median of 0.24 eV, or 82%, and the meta-GGAs' by 0.23 to 0.29 eV. It had the right order in 39 of the 41 pairs of one lab's samples that differ by over 0.05 eV. The gap's narrowing by carriers missed our check: for Si in β-Ga₂O₃ and Zn in GaAs, HSE06 gave only about 12% of that inferred from measurements, and the meta-GGAs about 5%. In our tests on F in ZnO and Al in Si, a cutoff of 620 eV with finer grids moved the meta-GGAs' change of gap, Fermi level and mass by at most 1%. For Al in 54 atoms of Si, a finer k-mesh moved HSE06's by 3%, 1% and under 1%. The array's shape matters. For 147 dopants in two shapes of cell, scaled to one concentration, r²SCAN's change of gap differed by a median of 0.012 eV (28% of it), and for one in ten by over 0.04 eV, or more than its own size. Between two shapes of cell, for 120 donors and acceptors in r²SCAN, the dopant's effect on the Fermi level differed by a median of 0.006 eV (2% of its depth), and for one in ten by over 0.04 eV (9%). Its effect on the mass differed by under 4% of the mass for nine in ten.", "HSE06, a screened hybrid": {"k_mesh": "2×2×2, shifted off Γ", "spin": "It was run without spin.", "outcome": "Each dopant gives 1 free electron to the host's conduction band, or 1.3×10²¹ cm⁻³.", "undoped_gap_eV": 3.137, "gap_change_eV": -0.041, "conduction_edge": {"shift_eV": -0.08, "weight_kept_percent": 99, "on_the_dopant_percent": 4.6, "split_between": [{"shift_eV": -0.088, "weight_percent": 91}, {"shift_eV": 0.017, "weight_percent": 8}]}, "valence_edge": {"shift_eV": -0.039, "weight_kept_percent": 98, "on_the_dopant_percent": 0.6}, "free_electrons": {"with_the_dopant": {"fermi_level_above_the_conduction_edge_eV": 0.362, "fermi_level_above_the_valence_edge_eV": 3.458, "optical_mass_in_electron_masses": 0.442, "unscreened_plasma_energy_eV": 2.05}, "undoped_in_a_uniform_background": {"gap_change_eV": -0.046, "fermi_level_above_the_conduction_edge_eV": 0.384, "optical_mass_in_electron_masses": 0.426, "unscreened_plasma_energy_eV": 2.08}, "undoped_with_rigid_bands": {"fermi_level_above_the_conduction_edge_eV": 0.377, "optical_mass_in_electron_masses": 0.432, "optical_mass_by_axis": {"across c": 0.364, "along c": 0.691}, "unscreened_plasma_energy_eV": 2.07, "states_at_the_fermi_level_per_eV_cm3": 7.6e+21}}, "band_at_the_fermi_surface": {"slope_over_the_undoped_band's": 0.98, "at_each_pair_of_k_points": [0.88, 1.0, 1.0, 1.0], "with_only_the_seven_nearest_put_down_to_the_array": 0.97, "with_the_array's_own_slowing": 0.96, "weight_kept_percent": 96, "on_the_dopant_percent": 4.9, "mostly_in_its_shell": "s", "on_the_replaced_atom_when_undoped_percent": 1.9}, "scattering_potential_for_electrons_eV_ang3": 24.0, "notes": ["The dopant's effect on the Fermi level's depth is uncertain, as another method's note shows."]}, "r²SCAN, a meta-GGA": {"k_mesh": "6×6×6, shifted off Γ", "spin": "It was run without spin.", "outcome": "Each dopant gives 1 free electron to the host's conduction band, or 1.3×10²¹ cm⁻³.", "undoped_gap_eV": 2.605, "gap_change_eV": -0.021, "conduction_edge": {"shift_eV": -0.062, "weight_kept_percent": 99, "on_the_dopant_percent": 5.0, "split_between": [{"shift_eV": -0.073, "weight_percent": 90}, {"shift_eV": 0.057, "weight_percent": 9}]}, "valence_edge": {"shift_eV": -0.041, "weight_kept_percent": 98, "on_the_dopant_percent": 0.5}, "free_electrons": {"with_the_dopant": {"fermi_level_above_the_conduction_edge_eV": 0.364, "fermi_level_above_the_valence_edge_eV": 2.948, "optical_mass_in_electron_masses": 0.451, "unscreened_plasma_energy_eV": 2.03}, "undoped_in_a_uniform_background": {"gap_change_eV": -0.012, "fermi_level_above_the_conduction_edge_eV": 0.379, "optical_mass_in_electron_masses": 0.442, "unscreened_plasma_energy_eV": 2.05}, "undoped_with_rigid_bands": {"fermi_level_above_the_conduction_edge_eV": 0.378, "optical_mass_in_electron_masses": 0.442, "optical_mass_by_axis": {"across c": 0.375, "along c": 0.691}, "unscreened_plasma_energy_eV": 2.05, "states_at_the_fermi_level_per_eV_cm3": 7.7e+21}, "rigid_bands'_change_with_spin_orbit_coupling": {"fermi_level's_depth_eV": 0.0, "optical_mass_percent": 0}}, "band_at_the_fermi_surface": {"slope_over_the_undoped_band's": 0.98, "at_each_pair_of_k_points": [0.94, 0.99, 0.99, 0.99], "with_only_the_seven_nearest_put_down_to_the_array": 0.98, "with_the_array's_own_slowing": 0.96, "weight_kept_percent": 94, "on_the_dopant_percent": 5.4, "mostly_in_its_shell": "s", "on_the_replaced_atom_when_undoped_percent": 1.9}, "scattering_potential_for_electrons_eV_ang3": 24.0, "notes": ["The dopant's effect on the Fermi level's depth is uncertain, as another method's note shows."]}, "TASK, a meta-GGA made for band gaps": {"k_mesh": "6×6×6, shifted off Γ", "spin": "It was run without spin.", "outcome": "Each dopant gives 1 free electron to the host's conduction band, or 1.3×10²¹ cm⁻³.", "undoped_gap_eV": 2.955, "gap_change_eV": -0.046, "conduction_edge": {"shift_eV": -0.088, "weight_kept_percent": 99, "on_the_dopant_percent": 5.0}, "valence_edge": {"shift_eV": -0.042, "weight_kept_percent": 98, "on_the_dopant_percent": 0.6}, "free_electrons": {"with_the_dopant": {"fermi_level_above_the_conduction_edge_eV": 0.418, "fermi_level_above_the_valence_edge_eV": 3.327, "optical_mass_in_electron_masses": 0.434, "unscreened_plasma_energy_eV": 2.07}, "undoped_in_a_uniform_background": {"gap_change_eV": -0.035, "fermi_level_above_the_conduction_edge_eV": 0.433, "optical_mass_in_electron_masses": 0.426, "unscreened_plasma_energy_eV": 2.09}, "undoped_with_rigid_bands": {"fermi_level_above_the_conduction_edge_eV": 0.431, "optical_mass_in_electron_masses": 0.427, "optical_mass_by_axis": {"across c": 0.368, "along c": 0.628}, "unscreened_plasma_energy_eV": 2.08, "states_at_the_fermi_level_per_eV_cm3": 7.2e+21}}, "band_at_the_fermi_surface": {"slope_over_the_undoped_band's": 0.98, "at_each_pair_of_k_points": [0.92, 1.0, 0.99, 0.99], "with_only_the_seven_nearest_put_down_to_the_array": 0.98, "with_the_array's_own_slowing": 0.96, "weight_kept_percent": 95, "on_the_dopant_percent": 5.6, "mostly_in_its_shell": "p", "on_the_replaced_atom_when_undoped_percent": 1.8}, "scattering_potential_for_electrons_eV_ang3": 26.0, "notes": ["The dopant's effect on the Fermi level's depth is uncertain, as another method's note shows."]}, "LAK, a meta-GGA made for gaps and bonding": {"k_mesh": "6×6×6, shifted off Γ", "spin": "It was run without spin.", "outcome": "Each dopant gives 1 free electron to the host's conduction band, or 1.3×10²¹ cm⁻³.", "undoped_gap_eV": 3.008, "gap_change_eV": -0.044, "conduction_edge": {"shift_eV": -0.084, "weight_kept_percent": 99, "on_the_dopant_percent": 5.7, "split_between": [{"shift_eV": -0.1, "weight_percent": 87}, {"shift_eV": 0.04, "weight_percent": 11}]}, "valence_edge": {"shift_eV": -0.041, "weight_kept_percent": 98, "on_the_dopant_percent": 0.6}, "free_electrons": {"with_the_dopant": {"fermi_level_above_the_conduction_edge_eV": 0.359, "fermi_level_above_the_valence_edge_eV": 3.324, "optical_mass_in_electron_masses": 0.462, "unscreened_plasma_energy_eV": 2.0}, "undoped_in_a_uniform_background": {"gap_change_eV": -0.034, "fermi_level_above_the_conduction_edge_eV": 0.372, "optical_mass_in_electron_masses": 0.453, "unscreened_plasma_energy_eV": 2.02}, "undoped_with_rigid_bands": {"fermi_level_above_the_conduction_edge_eV": 0.37, "optical_mass_in_electron_masses": 0.455, "optical_mass_by_axis": {"across c": 0.386, "along c": 0.704}, "unscreened_plasma_energy_eV": 2.02, "states_at_the_fermi_level_per_eV_cm3": 7.9e+21}}, "band_at_the_fermi_surface": {"slope_over_the_undoped_band's": 0.98, "at_each_pair_of_k_points": [0.94, 0.99, 0.99, 0.99], "with_only_the_seven_nearest_put_down_to_the_array": 0.98, "with_the_array's_own_slowing": 0.96, "weight_kept_percent": 93, "on_the_dopant_percent": 5.8, "mostly_in_its_shell": "p", "on_the_replaced_atom_when_undoped_percent": 1.9}, "scattering_potential_for_electrons_eV_ang3": 25.0, "notes": ["The dopant's effect on the Fermi level's depth is uncertain. Against the uniform background it's -0.01 eV by the sampled k-points, but -0.05 eV by the two cells' own k-meshes, of a depth of 0.36 eV."]}, "agreement": "The methods agree on the number of free carriers. At the undoped lattice the gap narrows in HSE06, r²SCAN, TASK and LAK. Against the rigid bands', the optical mass changes by no more than 8% in HSE06, r²SCAN, TASK and LAK."}, "run_times": ["PBEsol relaxation of a doped cell in VASP, 12 runs (72 atoms): 176 to 496 s each on 8 vCPUs (AMD EPYC, Intel Xeon).", "r²SCAN relaxation of a doped cell in VASP, 3 runs (72 atoms): 605 to 1,902 s each on 32 vCPUs (AMD EPYC).", "r²SCAN bands of the doped cell in VASP (72 atoms): 1,235 s on 32 vCPUs (Intel Xeon).", "r²SCAN stress of the doped cell in VASP (72 atoms): 750 s on 32 vCPUs (AMD EPYC).", "r²SCAN stress of the undoped cell in VASP (72 atoms): 927 s on 32 vCPUs (AMD EPYC).", "r²SCAN bands of the undoped cell in VASP (72 atoms): 363 s on 32 vCPUs (AMD EPYC).", "r²SCAN bands of the undoped cell with carriers in a uniform background in VASP (72 atoms): 500 s on 32 vCPUs (AMD EPYC).", "TASK bands of the doped cell in VASP (72 atoms): 556 s on 32 vCPUs (Intel Xeon).", "TASK bands of the undoped cell in VASP (72 atoms): 345 s on 32 vCPUs (Intel Xeon).", "TASK bands of the undoped cell with carriers in a uniform background in VASP (72 atoms): 587 s on 32 vCPUs (AMD EPYC).", "LAK bands of the doped cell in VASP (72 atoms): 525 s on 32 vCPUs (AMD EPYC).", "LAK bands of the undoped cell in VASP (72 atoms): 442 s on 32 vCPUs (AMD EPYC).", "LAK bands of the undoped cell with carriers in a uniform background in VASP (72 atoms): 535 s on 32 vCPUs (AMD EPYC).", "HSE06 bands of the doped cell in VASP (72 atoms): 1,977 s on 32 vCPUs (AMD EPYC).", "HSE06 bands of the undoped cell in VASP (72 atoms): 2,150 s on 32 vCPUs (AMD EPYC).", "HSE06 bands of the undoped cell with carriers in a uniform background in VASP (72 atoms): 3,187 s on 32 vCPUs (Intel Xeon)."]}